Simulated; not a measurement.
{"formula": "ZnAl2Se2S2", "space_group": "C2", "property": "relaxed structure and formation energy", "method": {"name": "r²SCAN", "program": "dft", "known_error": "On compounds other than oxides and halides in our tests, it missed measured formation enthalpies by 0.06 eV per atom and volumes by 1.6% on average. Its competing phases and elements may have used any of our builds. Put on one zero, their energies agreed within 0.13 meV per atom in nine of ten, but about one magnetic run in fifty ended in another state."}, "notes": ["A learned potential took the relaxation's first steps, and DFT finished it. No distortion of lower symmetry was looked for, except any that an order of spins or orbitals brings, so the crystal may be unstable against one.", "The hull is built from a list of measured and predicted phases of these elements, in the same method. Most of those were relaxed by a learned potential and then loosely by DFT, which in a few left the potential's cell as it was.", "A label such as Al1 counts that element's sites, in the structure's order.", "The formation energy is relative to hcp Zn, fcc Al, trigonal Se and orthorhombic S₈.", "The relaxed crystal is itself among the listed phases, one from the Materials Project.", "The gap in r²SCAN is typically 20 to 30% too narrow, by our tests."], "caution": "Some of these results are doubtful; see the notes after them.", "structure": {"cell": {"a": 7.628, "b": 10.602, "c": 5.439, "beta": 134.18}, "sites": [["Zn", "2a", 0, 0, 0], ["Al", "2a", 0, 0.4998, 0], ["Al", "2b", 0, 0.7402, 0.5], ["Se", "4c", 0.2345, 0.3641, 0.4903], ["S", "4c", 0.2372, 0.624, 0.9884]], "relaxed_in": "r²SCAN", "before_relaxation": {"source": "a calculated one from the Materials Project", "space_group": "C2", "cell": {"a": 7.688, "b": 10.681, "c": 5.492, "beta": 134.08}, "sites": [["Zn", "2a", 0, 0, 0], ["Al", "2a", 0, 0.5007, 0], ["Al", "2b", 0, 0.7404, 0.5], ["Se", "4c", 0.2319, 0.3642, 0.4882], ["S", "4c", 0.2363, 0.6256, 0.9878]]}}, "values": {"formation_energy_eV_per_atom": -1.088, "energy_above_hull_meV_per_atom": 9, "cohesive_energy_eV_per_atom": 3.89, "band_gap_eV": 3.01, "gap_is_direct": false, "least_direct_gap_eV": 3.11, "density_g_per_cm3": 3.59, "volume_Å3_per_atom": 22.53, "magnetic_order": "none", "dimensions_of_bonding": 3, "is_polar": true, "nearest_neighbours_Å": {"Al–S": 2.27, "Zn–S": 2.36, "Al–Se": 2.38}, "neighbours": {"Zn": "2 S at 2.36 Å and 2 Se at 2.46 Å [ZnS₂Se₂ tetrahedron, angles 106 to 112°]", "Al1": "2 S at 2.27 Å and 2 Se at 2.39 Å [AlS₂Se₂ tetrahedron, angles 106 to 113°]", "Al2": "2 S at 2.27 Å and 2 Se at 2.38 Å [AlS₂Se₂ tetrahedron, angles 107 to 114°]", "Se": "2 Al at 2.38 and 2.39 Å and 1 Zn at 2.46 Å", "S": "2 Al at 2.27 Å and 1 Zn at 2.36 Å"}, "shortest_distances_of_other_pairs_Å": {"Al–Al": 3.73, "Zn–Al": 3.74}, "lowest_mixture_of_other_formulas": [{"formula": "ZnAl2S4", "space_group": "Fd-3m", "share_of_atoms": 0.5, "formation_energy_eV_per_atom": -1.204, "structure_is_from": "the Materials Project"}, {"formula": "ZnAl2Se4", "space_group": "I-4", "share_of_atoms": 0.5, "formation_energy_eV_per_atom": -0.991, "structure_is_from": "the Materials Project"}], "energy_above_that_mixture_meV_per_atom": 9}, "notes_on_the_results": {"notes": ["Through its 2 Se and 2 S, Zn shares corners with 8 Al. Through its 2 Se and 2 S, each Al shares corners with 4 Zn and 4 Al (Al–S/Se–Al 109 to 110°).", "Learned potentials relaxed some other structures of this formula and put them higher, and DFT didn't calculate them, so one may still be lower. The nearest is in space group Pm, and is estimated to lie about 50 meV per atom higher.", "No moments survive from a start with parallel spins.", "The band gap is indirect, from the zone-boundary point k = (0, 0, 0.5) to Γ. The least direct gap lies at Γ. Here k is in the reciprocal axes of the conventional cell."]}, "run_times": {"relaxation_and_ground_state": ["r²SCAN single point, 2 runs (7 atoms): 13 s (75 k-points, spin-polarised) and 17 s (245 k-points) on 4 vCPUs (AMD EPYC).", "r²SCAN relaxation (7 atoms, 75 k-points, 4 steps): 13 s on 4 vCPUs (AMD EPYC).", "r²SCAN single point with band energies, 2 runs (7 atoms, 75 k-points): 11 s (bands at 26 k-points) and 21 s (bands at 124 k-points) on 4 vCPUs (AMD EPYC).", "Together these used 5.0 vCPU-minutes."]}}